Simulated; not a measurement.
{"formula": "Ba8Ni2Ag", "space_group": "C2/m", "property": "plasma frequency and Fermi velocity", "method": {"name": "r²SCAN", "program": "The DFT code and BoltzTraP2 26.3.1", "known_error": "In our tests on 28 metals, its plasma frequencies missed the measured ones by 13% in the median and were mostly too high, most of all in the magnets Fe and FeSn, at 1.7 and 2.6 times the measured."}, "notes": ["BoltzTraP2 interpolated the bands from 800 irreducible k-points. The sums over the Fermi surface are at 300 K, without spin–orbit coupling. The plasma frequency is Drude's, unscreened. All electrons are taken to have one mean free path λ, which isn't calculated. Correlations that make electrons heavier are left out.", "These are the figures of the magnetic order that is given, and can change much with that order."], "caution": "The crystal's structure or ground state is in some doubt; see the notes after the results.", "structure": {"cell": {"a": 14.432, "b": 11.236, "c": 6.678, "beta": 91.96}, "sites": [["Ba", "4i", 0.1827, 0, 0.7314], ["Ba", "4i", 0.3963, 0, 0.2545], ["Ba", "8j", 0.1127, 0.2317, 0.2376], ["Ni", "4i", 0.3895, 0, 0.7559], ["Ag", "2a", 0, 0, 0]], "relaxed_in": "r²SCAN", "starting_structure": "a calculated one from the Alexandria database"}, "values": {"plasma_frequency_eV": 1.77, "rms_fermi_velocity_1e5_m_per_s": 2.96, "resistivity_times_mean_free_path_1e-16_ohm_m2": 49.1, "lowest_plasma_frequency_eV": 1.65, "highest_plasma_frequency_eV": 1.89, "resistivity_times_mean_free_path_along_best_axis_1e-16_ohm_m2": 45.1, "resistivity_times_mean_free_path_along_worst_axis_1e-16_ohm_m2": 53.7, "spin_polarisation_of_current_percent": -14}, "ground_state": {"method": "r²SCAN", "program": "dft", "energy_above_hull_meV_per_atom": 93, "magnetic_order": "ferromagnetic", "kind_of_order_is_decided_in_this_method": false}, "notes_on_the_results": {"notes": ["The plasma frequency is 1.89 eV at 18° from the normal to the ab plane, 1.78 at 18° from a and 1.65 along b, with a root mean square of 1.77.", "The resistivity times λ is 45.1 × 10⁻¹⁶ Ω m² at 24° from the normal to the ab plane, 49.2 along [10−1] and 53.7 along b, with a harmonic mean of 49.1.", "The mean plasma frequency is 1.16 eV for the majority spin and 1.34 eV for the minority spin, which add in squares. In these sums the two spins have 0.35 and 0.33 states per eV and atom, with root-mean-square velocities of 2.69 and 3.21 × 10⁵ m/s. With one relaxation time, the current's spin polarisation is 14%, in favour of the minority spin.", "The remaining notes are on the crystal's structure and ground state.", "The magnetic order is undecided, since no order with opposed spins was tried. DFT often gives a metal weak moments that the real one lacks, so this one's may not be real."]}, "run_times": {"this_property": ["r²SCAN single point with band energies, 9 runs (11 atoms, 189 k-points, spin-polarised): from 81 s (bands at 44 k-points) to 6.7 min (bands at 320 k-points) on 16 vCPUs, summing to 33 min.", "BoltzTraP2, band interpolation and Boltzmann transport, 4 runs (11 atoms): from 3 s (15 bands, 44 irreducible k-points) to 5 s (15 bands, 800 irreducible k-points) on 4 vCPUs (AMD EPYC), summing to 15 s.", "Together these used 8.8 vCPU-hours."]}}